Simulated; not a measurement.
{"formula": "Ba2Pd3InSb4", "space_group": "P-4m2", "property": "relaxed structure and formation energy", "method": {"name": "r²SCAN+rVV10", "program": "dft"}, "notes": ["A learned potential took the relaxation's first steps, and DFT finished it. No distortion of lower symmetry was looked for, except any that an order of spins or orbitals brings, so the crystal may be unstable against one.", "The values with spin–orbit coupling rest on a further run, with no atom moved. All the others leave it out.", "The hull is built from a list of measured and predicted phases of these elements, in the same method. Most of those were relaxed by a learned potential and then loosely by DFT, which in a few left the potential's cell as it was.", "In our tests the cohesive energies of 22 transition metals missed by 0.4 eV per atom on average, and a compound carries its elements' errors in proportion.", "The states at the Fermi level are averaged over about 0.1 eV.", "A label such as Pd1 counts that element's sites, in the structure's order.", "The formation energy is relative to bcc Ba, fcc Pd (ferromagnetic in r²SCAN+rVV10, unlike the real metal; the moments lower that metal by about 10 meV per Pd atom), fcc In and rhombohedral Sb.", "Our list of phases has no other structure of this formula, so none was compared."], "values": {"formation_energy_eV_per_atom": -0.801, "energy_above_hull_meV_per_atom": 48, "cohesive_energy_eV_per_atom": 3.96, "band_gap_eV": 0.0, "states_at_fermi_level_per_eV_per_atom": 0.38, "unenhanced_sommerfeld_coefficient_mJ_per_K2_per_mol_of_atoms": 0.89, "density_g_per_cm3": 7.81, "volume_Å3_per_atom": 25.43, "magnetic_order": "none", "formation_energy_with_spin_orbit_eV_per_atom": -0.799, "band_gap_with_spin_orbit_eV": 0.0, "states_at_fermi_level_with_spin_orbit_per_eV_per_atom": 0.38, "dimensions_of_bonding": 3, "is_polar": false, "nearest_neighbours_Å": {"Pd–Sb": 2.68, "In–Sb": 2.88, "Ba–Sb": 3.6}, "neighbours": {"Ba": "8 Sb (4 at 3.60 and 4 at 3.61 Å), 6 Pd (4 at 3.66 and 2 at 3.73 Å) and 2 In at 3.73 Å", "Pd1": "4 Sb at 2.88 Å, 4 In at 3.38 Å and 4 Ba at 3.73 Å", "Pd2": "5 Sb (1 at 2.68 and 4 at 2.71 Å) and 4 Ba at 3.66 Å", "In": "4 Sb at 2.88 Å, 4 Pd at 3.38 Å and 4 Ba at 3.73 Å", "Sb1 and Sb2": "4 Pd at 2.71 Å, 4 Sb at 3.38 Å and 4 Ba at 3.61 Å", "Sb3": "3 Pd (1 at 2.68 and 2 at 2.88 Å), 2 In at 2.88 Å and 4 Ba at 3.60 Å"}, "lowest_mixture_of_other_formulas": [{"formula": "BaPdSb2", "space_group": "Cmcm", "share_of_atoms": 0.8, "formation_energy_eV_per_atom": -0.915, "structure_is_from": "the Materials Project"}, {"formula": "PdIn", "space_group": "Pm-3m", "share_of_atoms": 0.2, "formation_energy_eV_per_atom": -0.585, "structure_is_from": "the Materials Project"}], "energy_above_that_mixture_meV_per_atom": 48}, "structure": {"cell": {"a": 4.774, "c": 11.158}, "sites": [["Ba", "2g", 0, 0.5, 0.2569], ["Pd", "1a", 0, 0, 0], ["Pd", "2g", 0, 0.5, 0.6156], ["In", "1b", 0.5, 0.5, 0], ["Sb", "1c", 0.5, 0.5, 0.5], ["Sb", "1d", 0, 0, 0.5], ["Sb", "2g", 0, 0.5, 0.8562]], "relaxed_in": "r²SCAN+rVV10", "before_relaxation": {"source": "a calculated one from the Alexandria database", "space_group": "P-4m2", "cell": {"a": 4.826, "c": 11.34}, "sites": [["Ba", "2g", 0, 0.5, 0.2565], ["Pd", "1a", 0, 0, 0], ["Pd", "2g", 0, 0.5, 0.6164], ["In", "1b", 0.5, 0.5, 0], ["Sb", "1c", 0.5, 0.5, 0.5], ["Sb", "1d", 0, 0, 0.5], ["Sb", "2g", 0, 0.5, 0.856]]}}, "notes_on_the_results": {"notes": ["No lower state came from starting with parallel spins."], "on_the_method": {"known_error": "On compounds with a large volume per atom in our tests, it missed measured formation enthalpies by 0.06 eV per atom and volumes by 1.7% on average. Its competing phases and elements may have used any of our builds. Put on one zero, their energies agreed within 0.13 meV per atom in nine of ten, but about one magnetic run in fifty ended in another state."}}, "run_times": {"relaxation_and_ground_state": ["The learned potential PET-MAD, first guess at the structure, which DFT may not use (10 atoms): 13 s on 4 vCPUs (AMD EPYC).", "r²SCAN+rVV10 single point, 5 runs (10 atoms): from 10 s (128 k-points, light settings) to 25 s (384 k-points) on 4 vCPUs (AMD EPYC), summing to 93 s.", "r²SCAN+rVV10 relaxation (10 atoms, 144 k-points, 5 steps): 10 s on 16 vCPUs (AMD EPYC).", "r²SCAN+rVV10 single point with band energies (10 atoms, 192 k-points, bands at 101 k-points): 17 s on 16 vCPUs (AMD EPYC).", "r²SCAN+rVV10 single point with density of states (10 atoms, 72 k-points, 576-point k-mesh for the density of states): 19 s on 16 vCPUs (AMD EPYC).", "r²SCAN+rVV10+SOC single point with density of states (10 atoms, 72 k-points, 576-point k-mesh for the density of states): 35 s on 16 vCPUs (AMD EPYC).", "Together these used 29 vCPU-minutes."]}}